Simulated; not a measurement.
{"formula": "Ga2ThCl6", "space_group": "P2_1/c", "property": "relaxed structure and formation energy", "method": {"name": "r²SCAN+rVV10", "program": "our DFT code"}, "notes": ["The values with spin–orbit coupling rest on a further run, with no atom moved. All the others leave it out. In our tests on ThN and ThTe, the coupling raised the formation energy by 0.01 eV per atom in our DFT code, but by 0.06 and 0.03 in VASP.", "The hull is built from a list of measured and predicted phases of these elements, in the same method. Most of those were relaxed by a learned potential and then loosely by DFT, which in a few left the potential's cell as it was.", "In our tests the cohesive energies of Th to Cm missed by up to 1 eV per atom.", "A label such as Cl1 counts that element's sites, in the structure's order.", "The formation energy is relative to α-Ga, fcc Th and Cl₂ molecules.", "Our list of phases has no other structure of this formula, so none was compared.", "Thorium has no stable isotope, so this crystal is radioactive.", "The gap of a halide in r²SCAN+rVV10 is typically 25 to 35% too narrow, by our tests."], "caution": "Some of these results are doubtful; see the notes after them.", "values": {"formation_energy_eV_per_atom": -1.728, "energy_above_hull_meV_per_atom": 129, "cohesive_energy_eV_per_atom": 3.98, "band_gap_eV": 4.02, "gap_is_direct": false, "least_direct_gap_eV": 4.04, "density_g_per_cm3": 3.69, "volume_Å3_per_atom": 29.17, "magnetic_order": "none", "formation_energy_with_spin_orbit_eV_per_atom": -1.728, "band_gap_with_spin_orbit_eV": 3.95, "least_direct_gap_with_spin_orbit_eV": 3.95, "dimensions_of_bonding": 3, "is_polar": false, "nearest_neighbours_Å": {"Th–Cl": 2.68, "Ga–Cl": 2.88}, "neighbours": {"Ga": "6 Cl at 2.88 to 3.13 Å", "Th": "6 Cl (2 at 2.68, 2 at 2.69 and 2 at 2.70 Å) [ThCl₆ octahedron, angles 84 to 96°]", "Cl1": "1 Th at 2.70 Å and 2 Ga at 2.90 and 3.12 Å", "Cl2": "1 Th at 2.68 Å and 2 Ga at 2.88 and 3.13 Å", "Cl3": "1 Th at 2.69 Å and 2 Ga at 2.92 and 3.12 Å"}, "lowest_mixture_of_other_formulas": [{"formula": "ThCl4", "space_group": "I4_1/a", "share_of_atoms": 0.556, "formation_energy_eV_per_atom": -2.589, "structure_is_from": "the Materials Project"}, {"formula": "GaCl2", "space_group": "C2/m", "share_of_atoms": 0.333, "formation_energy_eV_per_atom": -1.258, "structure_is_by_analogy": true}, {"formula": "Ga", "share_of_atoms": 0.111}], "energy_above_that_mixture_meV_per_atom": 129}, "structure": {"cell": {"a": 7.352, "b": 5.693, "c": 14.472, "beta": 119.89}, "sites": [["Ga", "4e", 0.3305, 0.1028, 0.8301], ["Th", "2a", 0, 0, 0], ["Cl", "4e", 0.0905, 0.7485, 0.3692], ["Cl", "4e", 0.2623, 0.7547, 0.6712], ["Cl", "4e", 0.3479, 0.2428, 0.0431]], "relaxed_in": "r²SCAN+rVV10", "before_relaxation": {"source": "a calculated one from the Alexandria database", "space_group": "P2_1/c", "cell": {"a": 7.54, "b": 6.917, "c": 14.482, "beta": 120.77}, "sites": [["Ga", "4e", 0.3217, 0.008, 0.8191], ["Th", "2a", 0, 0, 0], ["Cl", "4e", 0.0014, 0.7103, 0.3432], ["Cl", "4e", 0.3023, 0.7256, 0.6503], ["Cl", "4e", 0.3063, 0.2081, 0.0033]]}}, "notes_on_the_results": {"notes": ["DFT reaches this structure both by itself and after a learned potential has taken the relaxation's first steps. No distortion of lower symmetry was looked for, except any that an order of spins or orbitals brings, so the crystal may be unstable against one.", "The crystal's relaxation moved far from the starting structure.", "Through its 6 Cl, Ga shares edges with 1 Ga and 2 Th, and corners with 4 Ga (Ga–Cl–Ga 114 to 115°) and 2 Th. Through its 6 Cl, Th shares edges with 4 Ga, and corners with 4 Ga.", "The GaCl₂ in the mixture lies 30 meV per atom below a measured form, which is in space group Pnna (COD 2107309).", "No moments survive from a start with parallel spins.", "The band gap is indirect, from the zone-boundary point k = (0.5, 0.5, −0.5) to a point near k = (0.11, 0, −0.49). The least direct gap lies at the zone-boundary point k = (0.5, 0.5, −0.5). Here k is in the reciprocal axes of the conventional cell."], "on_the_method": {"known_error": "On compounds with a large volume per atom in our tests, it missed measured formation enthalpies by 0.06 eV per atom and volumes by 1.7% on average. Its competing phases and elements may have used any of our builds. Put on one zero, their energies agreed within 0.13 meV per atom in nine of ten, but about one magnetic run in fifty ended in another state."}}, "run_times": {"relaxation_and_ground_state": ["The learned potential PET-MAD, first guess at the structure, which DFT may not use (18 atoms): 11 s on 4 vCPUs (Intel Xeon).", "Our DFT code, r²SCAN+rVV10 single point, 2 runs (18 atoms, 18 k-points, spin-polarised): 11 s each on 16 vCPUs (Intel Xeon).", "Our DFT code, r²SCAN+rVV10 single point (18 atoms, 12 k-points): 11 s on 4 vCPUs (Intel Xeon).", "Our DFT code, r²SCAN+rVV10 relaxation, 5 runs (18 atoms): from 5 s (18 k-points, 2 steps) to 22 s (12 k-points, 8 steps) on 16 vCPUs, summing to 63 s.", "Our DFT code, r²SCAN+rVV10 single point with band energies, 4 runs (18 atoms, 18 k-points): from 8 s (bands at 50 k-points) to 18 s (bands at 64 k-points) on 16 vCPUs, summing to 55 s.", "Our DFT code, r²SCAN+rVV10 single point with band energies (18 atoms, 18 k-points, bands at 8 k-points): 18 s on 4 vCPUs (Intel Xeon).", "Our DFT code, r²SCAN+rVV10+SOC single point with band energies (18 atoms, 12 k-points, bands at 14 k-points): 39 s on 16 vCPUs (Intel Xeon).", "Together these used 50 vCPU-minutes."]}}